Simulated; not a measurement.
{"formula": "C24H36CoN2O8", "space_group": "P1", "property": "band gap", "method": {"name": "HSE06, without phonons or spin–orbit coupling", "program": "dft", "known_error": "In our tests on 44 magnetic insulators of 3d metals, HSE06 missed the measured gap, mostly an edge of absorption, by 0.7 eV on average, and was usually too wide."}, "notes": ["The least direct gap is taken within one spin.", "Excitations within a partly filled d shell can absorb light far below this gap.", "Coordinates of k are in the reciprocal axes of the conventional cell.", "The remaining notes are on the crystal's structure and ground state.", "r²SCAN+rVV10 can choose the wrong magnetic order, or give one to a crystal that really has none."], "caution": "The crystal's structure or ground state is in some doubt; see the notes after the results.", "values": {"band_gap_eV": 4.53, "gap_type": "between opposite spins", "valence_top_at": "Γ", "conduction_bottom_at": "zone-boundary point k = (0.5, 0.5, 0)", "least_direct_gap_eV": 4.89, "least_direct_gap_at": "Γ"}, "structure": {"cell": {"a": 7.092, "b": 8.573, "c": 10.73, "alpha": 71.39, "beta": 82.98, "gamma": 84.19}, "sites": [["N", "1a", -0.0113, -0.01, 0.0011], ["N", "1a", 0.2446, 0.439, 0.7559], ["H", "1a", -0.011, 0.8551, 0.2046], ["H", "1a", 0.0523, 0.6203, 0.8032], ["H", "1a", 0.1815, 0.6285, 0.5798], ["H", "1a", 0.168, 0.8456, 0.9038], ["H", "1a", 0.2157, 0.5231, 0.9214], ["H", "1a", 0.248, 0.4673, 0.4269], ["H", "1a", 0.2938, 0.6732, 0.7697], ["H", "1a", 0.287, 0.9491, 0.6631], ["H", "1a", 0.2948, 0.2845, 0.5554], ["H", "1a", 0.2671, 0.7283, 0.1084], ["H", "1a", 0.3376, 0.195, 0.0709], ["H", "1a", 0.3416, 0.8317, 0.2092], ["H", "1a", 0.3696, 0.92, 0.0344], ["H", "1a", 0.4403, 0.1364, 0.2474], ["H", "1a", 0.4493, 0.4483, 0.5108], ["H", "1a", 0.4918, 0.397, 0.8508], ["H", "1a", 0.5226, 0.063, 0.4765], ["H", "1a", 0.5373, 0.4677, 0.678], ["H", "1a", 0.5442, 0.5207, 0.0208], ["H", "1a", 0.5822, 0.8152, 0.3434], ["H", "1a", 0.6338, 0.7511, 0.8161], ["H", "1a", 0.6342, 0.6529, 0.1839], ["H", "1a", 0.6408, 0.9352, 0.7314], ["H", "1a", 0.7423, 0.5133, 0.958], ["H", "1a", 0.7066, 0.9958, 0.9577], ["H", "1a", 0.7275, 0.9569, 0.1266], ["H", "1a", 0.7373, 0.7181, 0.5505], ["H", "1a", 0.8299, 0.3909, 0.2391], ["H", "1a", 0.8469, 0.235, 0.7067], ["H", "1a", 0.8905, 0.5066, 0.7054], ["H", "1a", 0.8787, 0.975, 0.392], ["H", "1a", 0.9598, 0.9033, 0.6199], ["H", "1a", 0.9483, 0.1548, 0.1693], ["H", "1a", 0.9822, 0.2911, 0.449], ["H", "1a", 0.9402, 0.9047, 0.8461], ["H", "1a", 0.9633, 0.745, 0.9979], ["Co", "1a", 0.1058, 0.2182, 0.8755], ["C", "1a", 0.0211, 0.9929, 0.4101], ["C", "1a", 0.0174, 0.8625, 0.9341], ["C", "1a", 0.0673, 0.9524, 0.5393], ["C", "1a", 0.0816, 0.9383, 0.1277], ["C", "1a", 0.0917, 0.0951, 0.1669], ["C", "1a", 0.154, 0.0583, 0.3033], ["C", "1a", 0.1796, 0.4937, 0.6189], ["C", "1a", 0.1996, 0.5724, 0.8158], ["C", "1a", 0.2488, 0.977, 0.5632], ["C", "1a", 0.277, 0.8499, 0.118], ["C", "1a", 0.3015, 0.4179, 0.5238], ["C", "1a", 0.3351, 0.0835, 0.3281], ["C", "1a", 0.3818, 0.0422, 0.4576], ["C", "1a", 0.4487, 0.388, 0.7591], ["C", "1a", 0.4872, 0.2076, 0.7664], ["C", "1a", 0.6735, 0.7022, 0.364], ["C", "1a", 0.6997, 0.6111, 0.276], ["C", "1a", 0.7295, 0.2105, 0.0077], ["C", "1a", 0.761, 0.6479, 0.4809], ["C", "1a", 0.7831, 0.0288, 0.0272], ["C", "1a", 0.8111, 0.463, 0.307], ["C", "1a", 0.8755, 0.501, 0.511], ["C", "1a", 0.8977, 0.4075, 0.4242], ["C", "1a", 0.972, 0.4474, 0.6368], ["O", "1a", 0.1993, 0.2107, 0.0632], ["O", "1a", 0.3529, 0.1135, 0.8174], ["O", "1a", 0.5661, 0.2499, 0.0506], ["O", "1a", 0.6442, 0.5935, 0.9771], ["O", "1a", 0.6492, 0.1562, 0.7293], ["O", "1a", 0.6567, 0.8234, 0.7257], ["O", "1a", 0.8514, 0.3141, 0.9456], ["O", "1a", 0.9789, 0.272, 0.6977]], "relaxed_in": "r²SCAN+rVV10", "starting_structure": "a measured one from the Crystallography Open Database"}, "ground_state": {"method": "r²SCAN+rVV10", "program": "dft", "energy_above_hull_meV_per_atom": 138, "band_gap_eV": 1.93, "magnetic_order": "ferromagnetic", "kind_of_order_is_decided_in_this_method": false}, "notes_on_the_results": {"notes": ["The valence top is in the majority spin, and the conduction bottom in the other.", "The remaining notes are on the crystal's structure and ground state.", "Its volume ends 7% smaller than in the measured structure from which it began. The calculation leaves out thermal and zero-point expansion.", "The magnetic order is undecided, since the lowest states are too close to rank with confidence. The spins lie 7.1 Å or more apart and hardly couple, so they would be paramagnetic at all but the lowest temperatures."]}, "run_times": {"this_property": ["HSE06 single point with band energies (71 atoms, 18 k-points, bands at 8 k-points, spin-polarised): 5.2 min on 32 vCPUs (Intel Xeon)."]}}